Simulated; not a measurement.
{"series": "Ru adatoms on Ta(110), under strain", "what_changes": "the biaxial strain", "about": "These values are gathered from the members' own records, and the series may have further members that aren't given here. A pair of members is compared in the methods that have both. The methods disagree on it if two put it in opposite orders, each by more than any stated margin, and it's otherwise too close to tell if one is within that margin. Signs are counted likewise. A percentage is null where the mean size is within the margin. Agreement between methods doesn't show that they're right.", "quantities": [{"quantity": "barrier for hopping, in the easiest direction, in eV", "methods_and_checks": [{"for": ["3% of biaxial compression", "1.5% of biaxial compression", "1.5% of biaxial tension", "3% of biaxial tension"], "about": "Plane-wave PAW in the DFT code. Sites and paths were searched on a learned potential that was corrected to each member's first method, and were converged in every semilocal one, while any hybrid's values are single points. A barrier for hopping is the highest saddle on the lowest route that was found from the adatom's lowest site to a copy of it, less that site's energy. On flat faces, mostly of metals, r²SCAN+rVV10's barriers have a median error of 26% against 87 measurements, which misses our mark of 20%. No strained, capped, alloyed or partly covered metal was among them."}, {"for": ["no strain"], "about": "Plane-wave PAW in the DFT code. Sites and paths were searched on a learned potential that was corrected to each member's first method, and were converged in every semilocal one, while any hybrid's values are single points. A barrier for hopping is the highest saddle on the lowest route that was found from the adatom's lowest site to a copy of it, less that site's energy. On flat faces, mostly of metals, r²SCAN+rVV10's barriers have a median error of 26% against 87 measurements, which misses our mark of 20%."}], "members": [{"member": "3% of biaxial compression", "r²SCAN+rVV10": 0.634, "PBEsol": 0.616, "RPBE": 0.615}, {"member": "1.5% of biaxial compression", "r²SCAN+rVV10": 0.647, "PBEsol": 0.628, "RPBE": 0.625}, {"member": "no strain", "r²SCAN+rVV10": 0.676, "PBEsol": 0.67, "RPBE": 0.649}, {"member": "1.5% of biaxial tension", "r²SCAN+rVV10": 0.7, "PBEsol": 0.716, "RPBE": 0.669}, {"member": "3% of biaxial tension", "r²SCAN+rVV10": 0.721, "PBEsol": 0.749, "RPBE": 0.685}], "agreement": {"margin": 0.02, "all methods": {"on_each_member's_sign": {"agree": 5, "disagree": 0}, "on_each_pair's_order": {"agree": 7, "disagree": 0, "too_close_to_tell": 3}}, "PBEsol against r²SCAN+rVV10": {"on_each_member's_sign": {"agree": 5, "disagree": 0}, "on_each_pair's_order": {"agree": 9, "disagree": 0, "too_close_to_tell": 1}, "mean_difference": 0.0002, "mean_absolute_difference_as_percent_of_the_mean_size": 2.6, "mean_absolute_difference_in_changes_between_members_as_percent_of_their_mean_size": 56.4}, "RPBE against r²SCAN+rVV10": {"on_each_member's_sign": {"agree": 5, "disagree": 0}, "on_each_pair's_order": {"agree": 7, "disagree": 0, "too_close_to_tell": 3}, "mean_difference": -0.027, "mean_absolute_difference_as_percent_of_the_mean_size": 4.0, "mean_absolute_difference_in_changes_between_members_as_percent_of_their_mean_size": 18.9}}}, {"quantity": "adsorption energy, in eV", "methods_and_checks": ["Plane-wave PAW in the DFT code. Sites and paths were searched on a learned potential that was corrected to each member's first method, and were converged in every semilocal one, while any hybrid's values are single points. An adsorption energy is from the clean slab and the free atom, and is negative where the atom binds. Against 26 measured adsorption energies of metal atoms, nearly all on metals, r²SCAN+rVV10's median error is 26% (0.53 eV; always guessing the measured median gives 15%), and it binds too strongly in 21. That misses our mark of 10%."], "members": [{"member": "3% of biaxial compression", "r²SCAN+rVV10": -6.881, "PBEsol": -7.65, "RPBE": -6.383}, {"member": "1.5% of biaxial compression", "r²SCAN+rVV10": -6.934, "PBEsol": -7.717, "RPBE": -6.417}, {"member": "no strain", "r²SCAN+rVV10": -6.925, "PBEsol": -7.766, "RPBE": -6.422}, {"member": "1.5% of biaxial tension", "r²SCAN+rVV10": -6.914, "PBEsol": -7.791, "RPBE": -6.42}, {"member": "3% of biaxial tension", "r²SCAN+rVV10": -6.898, "PBEsol": -7.759, "RPBE": -6.399}], "agreement": {"margin": 0.02, "all methods": {"on_each_member's_sign": {"agree": 5, "disagree": 0}, "on_each_pair's_order": {"agree": 3, "disagree": 1, "too_close_to_tell": 6}}, "PBEsol against r²SCAN+rVV10": {"on_each_member's_sign": {"agree": 5, "disagree": 0}, "on_each_pair's_order": {"agree": 3, "disagree": 1, "too_close_to_tell": 6}, "mean_difference": -0.826, "mean_absolute_difference_as_percent_of_the_mean_size": 12.0, "mean_absolute_difference_in_changes_between_members_as_percent_of_their_mean_size": 221.1}, "RPBE against r²SCAN+rVV10": {"on_each_member's_sign": {"agree": 5, "disagree": 0}, "on_each_pair's_order": {"agree": 4, "disagree": 0, "too_close_to_tell": 6}, "mean_difference": 0.502, "mean_absolute_difference_as_percent_of_the_mean_size": 7.3, "mean_absolute_difference_in_changes_between_members_as_percent_of_their_mean_size": 38.3}}}]}